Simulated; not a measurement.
{"formula": "Y4AuTeS2", "space_group": "P2/m", "property": "Bader charges", "method": {"name": "r²SCAN, with Bader's analysis of the density", "program": "our DFT code", "known_error": "In our tests on over 100 crystals, our DFT code's and VASP's mean charges of an element differed by 0.01 e in the median, and by about 0.3 e at most, in perchlorates, where our DFT code's match a calculation with all the electrons."}, "notes": ["Sites are numbered by element in the order of the structure's list, and are given only where an element's atoms differ by 0.05 e or more.", "A Bader charge is not an oxidation state: in a salt it's usually smaller, and in an alloy it also counts how the atoms share the space.", "Our own script averages the atoms' charges, and gives any maximum of the density on a bond between two like atoms of a non-metal or metalloid to those atoms.", "Electrons between the atoms, as in an electride, count as an atom's unless the density has a maximum there.", "The values leave out spin–orbit coupling."], "values": {"mean_charges_e": {"Y": 1.73, "Au": -2.02, "Te": -1.51, "S": -1.69}, "charges_of_unlike_sites_e": {"S1": -1.75, "S2": -1.63}, "mean_basin_volumes_Å3": {"Y": 16.0, "Au": 35.9, "Te": 38.1, "S": 28.3}}, "structure": {"cell": {"a": 7.033, "b": 3.981, "c": 7.296, "beta": 107.97}, "sites": [["Y", "2m", 0.2276, 0, 0.721], ["Y", "2n", 0.245, 0.5, 0.2669], ["Au", "1a", 0, 0, 0], ["Te", "1e", 0.5, 0.5, 0], ["S", "1f", 0, 0.5, 0.5], ["S", "1g", 0.5, 0, 0.5]], "relaxed_in": "r²SCAN", "starting_structure": "a calculated one from the Alexandria database"}, "ground_state": {"method": "r²SCAN", "program": "our DFT code", "energy_above_hull_meV_per_atom": 69, "magnetic_order": "none"}, "run_times": {"this_property": ["Our DFT code, r²SCAN single point with Bader charges (8 atoms, 480 k-points): 22 s on 16 vCPUs (Intel Xeon)."]}}